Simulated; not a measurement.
{"formula": "CsAgHgS2", "space_group": "Cmme", "property": "electric field gradients and quadrupole couplings", "method": {"name": "r²SCAN+rVV10", "program": "dft", "known_error": "These runs use's own PAW data, which differ from the ground state's."}, "notes": ["The gradients are for atoms at rest. Vzz is the tensor's principal value of largest size. A coupling is the size of eQVzz/h, for the isotope's tabulated quadrupole moment Q (Stone, IAEA, INDC(NDS)-0833, 2021).", "Spin–orbit coupling is left out, which can move the gradients at and beside Hg. In our tests it moved some heavy elements' by next to nothing, and Bi's in Bi₂Se₃ by over half.", "We haven't compared a gradient at Hg with measurement, so the known error doesn't cover it.", "The remaining notes are on the crystal's structure and ground state.", "r²SCAN+rVV10 puts Cu's and Ag's filled d levels too high, so such a compound's gap is typically 0.6 to 1.1 eV too narrow, and can close."], "values": {"sites": {"Cs": {"Vzz_1e21_V_per_m2": -1.57, "asymmetry": 0.43, "isotope": "133Cs", "quadrupole_coupling_size_MHz": 0.13, "highest_NQR_line_MHz": 0.027}, "Ag": {"Vzz_1e21_V_per_m2": -23.7, "asymmetry": 0.26}, "Hg": {"Vzz_1e21_V_per_m2": 7.12, "asymmetry": 0.57, "Vzz_axis": "along c", "isotope": "201Hg", "quadrupole_coupling_size_MHz": 66.7, "highest_NQR_line_MHz": 35.1}, "S": {"Vzz_1e21_V_per_m2": 3.36, "asymmetry": 0.43, "isotope": "33S", "quadrupole_coupling_size_MHz": 5.63, "highest_NQR_line_MHz": 2.9}}}, "structure": {"cell": {"a": 6.406, "b": 13.988, "c": 6.214}, "sites": [["Cs", "4g", 0, 0.25, 0.2394], ["Ag", "4c", 0, 0, 0], ["Hg", "4b", 0.25, 0, 0.5], ["S", "8m", 0, 0.1128, 0.7172]], "relaxed_in": "r²SCAN+rVV10", "starting_structure": "a calculated one, made by putting other elements into a structure from the Materials Project or the Crystallography Open Database and relaxing it with the learned potential PET-OMat"}, "ground_state": {"method": "r²SCAN+rVV10", "program": "dft", "energy_above_hull_meV_per_atom": 33, "magnetic_order": "none"}, "notes_on_the_results": {"notes": ["The remaining notes are on the crystal's structure and ground state.", "The crystal lies 33 meV per atom above another structure of this formula, one from Alexandria in space group Cmme too but with its atoms arranged differently."]}, "run_times": {"this_property": ["r²SCAN+rVV10 single point with electric field gradients (10 atoms, 144 k-points): 26 s on 4 vCPUs (Intel Xeon)."]}}